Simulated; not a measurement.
{"formula": "ZnTe", "space_group": "F-43m", "property": "a dopant's or impurity's charge states, levels and formation energy", "of": {"defect": "N on Te's site"}, "series": ["Guests on Te's site in ZnTe (F-43m)", "N on Te's site in different crystals"], "results": {"r²SCAN+rVV10": {"method": {"name": "r²SCAN+rVV10 supercell at one k-point, searched from several starting structures in PBEsol, corrected for its size, and set against HSE06's band edges, with the energies of the states that are stable or nearly so from a larger supercell of 128 atoms", "program": "VASP 6.6.1 for the supercells and the alignment of the band edges, and our DFT code for the host's permittivities, gap in HSE06 and competing phases, with our own scripts for the search, the relaxations and the size correction", "known_error": "As it's run here, 23 levels of single acceptors were 0.20 eV from measured ones on average, or 48% of their mean depth, and mostly too deep. It gave no value for 1 more, which may be the harder ones. The tests of the method as it's run here weren't blind: the calculation, and our rules for which values count, were refined after results on those cases had been seen, though nothing was fitted to them. With earlier builds and no larger supercell, a blind test missed our pass mark on 15 acceptors, whose depths were 0.20 eV from measured ones on average (75% of the mean depth), and mostly too large. Formation energies were checked only for 8 interstitial 3d metals in Si, and were 0.43 eV (16%) from measured ones on average, and mostly too low.", "formation_energies": "They are VASP's, all raised by 0.13 eV, which is our DFT code's difference from it on single points at a charge of −1, each with its own elements. That is because VASP's PAW files here are lighter."}, "values": {"host_band_gap_in_HSE06_eV": 2.32, "stable_charges": [0, -1], "transition_levels": [{"charges": "0/-1", "rests_on": "a hydrogen-like model with r²SCAN's band mass", "above_valence_band_eV": 0.07, "below_conduction_band_eV": 2.25, "kind": "shallow acceptor"}], "formation_energy_with_fermi_level_at_valence_band_top_eV": {"0": 2.77, "-1": 2.85, "-2": 5.44}, "formation_energy_with_fermi_level_in_mid_gap_eV": 1.68, "growth_for_these_energies": {"favours_the_defect": "most", "chemical_potentials_from_elements_at_0_K_eV": {"N": -1.03, "Te": -1.07}, "in_equilibrium_with": ["N₂ gas at 1000 K and 1 bar", "elemental Zn"]}}, "bader_charges": {"method": "Bader's partition of r²SCAN+rVV10's density in our DFT code, on VASP's structures and spins, in units of e. They are usually much smaller than formal charges.", "by_the_cell's_charge": {"−1": {"guest": -1.45, "atom_that_it_replaces": -0.6, "nearest_neighbours": [{"element": "Zn", "count": 4, "mean_charge": 0.8, "in_the_perfect_crystal": 0.6}]}}}, "second_code": {"method": "Our DFT code repeated the stable states in r²SCAN+rVV10 as single points on VASP's structures and spins, with its own PAW files and its own energies of the elements. It then searched each for a lower electronic state, with the spin free and the atoms held. The structures, the band edges, any change in a larger supercell and any hydrogen-like estimate are taken from the first calculation, so those aren't checked.", "formation_energy_from_the_elements_in_mid_gap": {"VASP_eV": 1.6, "dft_eV": 1.72, "difference_as_percent": 7.9}, "search_by_charge": {"−1": "It found no state more than 0.05 eV lower."}}}, "HSE06": {"method": {"name": "HSE06 supercell at one k-point, with the atoms relaxed from where r²SCAN+rVV10 left them after a search in PBEsol, and corrected for its size, with r²SCAN+rVV10's changes of energy in a larger supercell of 128 atoms", "program": "Our DFT code, after the semilocal runs in VASP 6.6.1, with our own scripts for the search, the relaxations and the size correction", "known_error": "As it's run here, 22 levels of single acceptors were 0.12 eV from measured ones on average, or 29% of their mean depth. It gave no value for 2 more, which may be the harder ones. The tests of the method as it's run here weren't blind: the calculation, and our rules for which values count, were refined after results on those cases had been seen, though nothing was fitted to them."}, "values": {"host_band_gap_eV": 2.32, "stable_charges": [0, -1], "transition_levels": [{"charges": "0/-1", "rests_on": "a hydrogen-like model with r²SCAN's band mass", "above_valence_band_eV": 0.07, "below_conduction_band_eV": 2.25, "kind": "shallow acceptor"}]}}, "DD-RSH-CAM": {"method": {"name": "DD-RSH-CAM supercell at one k-point, with the atoms relaxed from where r²SCAN+rVV10 left them after a search in PBEsol, and corrected for its size, with r²SCAN+rVV10's changes of energy in a larger supercell of 128 atoms", "program": "Our DFT code, after the semilocal runs in VASP 6.6.1, with our own scripts for the search, the relaxations and the size correction", "known_error": "As it's run here, 20 levels of single acceptors were 0.53 eV from measured ones on average, or 122% of their mean depth, and mostly too deep. We count that as a miss. It gave no value for 4 more, which may be the harder ones. The tests of the method as it's run here weren't blind: the calculation, and our rules for which values count, were refined after results on those cases had been seen, though nothing was fitted to them."}, "values": {"host_band_gap_eV": 2.81, "stable_charges": [0, -1], "transition_levels": [{"charges": "0/-1", "rests_on": "a hydrogen-like model with r²SCAN's band mass", "above_valence_band_eV": 0.07, "below_conduction_band_eV": 2.73, "kind": "shallow acceptor"}]}}}, "agreement": "The functionals r²SCAN+rVV10, HSE06 and DD-RSH-CAM agree that this defect can turn negative (an acceptor level), and that it is stable at a charge of 0 and −1. A level counts here however deep it is, and needn't dope the crystal. The one level that can be compared is (0/−1): r²SCAN+rVV10, HSE06 and DD-RSH-CAM make it shallow by the same hydrogen-like model, and differ by 1% of the gap. These results aren't independent: the hybrids start from r²SCAN+rVV10's structures and spins, or from each other's, and try no other charge, and r²SCAN+rVV10 takes HSE06's band edges.", "formation_energy_from_the_elements_in_mid_gap": {"about": "The guest comes from its element at 0 K, and any atom that it replaces returns to its own, so no compound limits their chemical potentials. The Fermi level is in the middle of HSE06's gap, and each method has its own lowest charge there. The elements have r²SCAN's structures and magnetic orders in each method, but for weak moments and moves worth under 0.05 eV, and any change that r²SCAN found in a larger supercell is added in each. Unless it's noted otherwise, the r²SCAN and rev-vdW-DF2 values are VASP's, shifted by our DFT code's difference from it on single points in r²SCAN. The HSE06 value comes from the same code and supercells as its levels, with no dispersion forces. The rev-vdW-DF2 value comes from single points in VASP on r²SCAN's structures and spins, at each charge within 0.5 eV of the lowest in r²SCAN. HSE06's and rev-vdW-DF2's formation energies haven't been checked against measurements.", "r²SCAN+rVV10": {"program": "VASP, shifted towards our DFT code", "charge": -1, "energy_eV": 1.72}, "HSE06": {"program": "our DFT code", "charge": -1, "energy_eV": 1.89, "by_charge_with_fermi_level_at_valence_band_top_eV": {"−1": 3.06}}, "rev-vdW-DF2": {"program": "VASP, shifted towards our DFT code", "charge": -1, "energy_eV": 1.23}, "agreement": {"on_the_sign": "they agree", "spread_eV": 0.66, "spread_as_percent_of_the_mean_size": 41}}, "explaining_quantities": {"about": "These are for the first supercell, and the charges that came out stable, except those whose energy is only an estimate. Each functional relaxes from the last one's structure, and stops once it's predicted to gain under 8 meV more (16 in r²SCAN, after its first step), so distances may be a few hundredths of an Å off its own minimum, or still the last one's. One k-point can split bonds that should be equal, by as much as 6% for a soft centre in a narrow gap, and so a splitting of that size doesn't show a real distortion. A guest's move off its site may be false too. Orbitals are Kohn–Sham ones at the supercell's one k-point, which misses the band edges, and count from that functional's own valence-band top with no correction for the cell's charge, so they aren't transition levels. The nearest atoms needn't all be bonded.", "host_band_edges_on_r²SCAN+rVV10's_structure_with_the_mean_potentials_aligned": {"r²SCAN+rVV10": {"valence_band_top_eV": 0.0, "conduction_band_bottom_eV": 1.84}, "HSE06": {"valence_band_top_eV": -0.28, "conduction_band_bottom_eV": 2.05}}, "host_static_permittivity_in_r²SCAN_principal_values": [10.3, 10.3, 10.3], "r²SCAN+rVV10": {"moments_and_shares": "within VASP's atomic spheres", "nearest_atoms_of_the_replaced_atom_Å": {"Zn": [2.63, 2.63, 2.64, 2.64]}, "by_charge": {"-1": {"no_atom_moved_in_this_functional": true, "nearest_atoms_Å": {"Zn": [1.99, 1.99, 1.99, 2.0]}, "guest_off_its_site_Å": 0.01, "largest_move_of_a_host_atom_Å": 0.65, "the_cell's_moment_μB": 0, "highest_filled_orbital": {"eV": -0.05, "percent_on_the_guest": 2}, "lowest_empty_orbital": {"eV": 1.87, "percent_on_the_guest": 11}}}}, "HSE06": {"moments_and_shares": "Hirshfeld's and Voronoi's, in our DFT code", "nearest_atoms_of_the_replaced_atom_Å": {"Zn": [2.63, 2.63, 2.64, 2.64]}, "by_charge": {"-1": {"no_atom_moved_in_this_functional": true, "nearest_atoms_Å": {"Zn": [1.99, 1.99, 1.99, 2.0]}, "guest_off_its_site_Å": 0.01, "largest_move_of_a_host_atom_Å": 0.65, "the_cell's_moment_μB": 0, "highest_filled_orbital": {"eV": -0.09, "percent_on_the_guest": 1}, "lowest_empty_orbital": {"eV": 2.44, "percent_on_the_guest": 8}}}}, "DD-RSH-CAM": {"moments_and_shares": "Hirshfeld's and Voronoi's, in our DFT code", "nearest_atoms_of_the_replaced_atom_Å": {"Zn": [2.63, 2.63, 2.64, 2.64]}, "by_charge": {"-1": {"nearest_atoms_Å": {"Zn": [1.99, 1.99, 1.99, 1.99]}, "guest_off_its_site_Å": 0.0, "largest_move_of_a_host_atom_Å": 0.65, "the_cell's_moment_μB": 0, "highest_filled_orbital": {"eV": -0.07, "percent_on_the_guest": 1}, "lowest_empty_orbital": {"eV": 2.79, "percent_on_the_guest": 8}}}}}, "structure": {"host": {"relaxed_in": "r²SCAN+rVV10", "relaxed_by": "our DFT code", "cell": {"a": 6.081}, "sites": [["Zn", "4a", 0, 0, 0], ["Te", "4c", 0.25, 0.25, 0.25]], "starting_structure": "a measured one from the Crystallography Open Database"}, "defect_in_r²SCAN+rVV10": {"supercell_vectors_Å": [[9.122, 0.0, -9.122], [0.0, 9.122, -9.122], [9.122, 9.122, 0.0]], "the_16_nearest_atoms_from_the_guest_by_charge_Å": {"-1": [["Zn", 1.14, 1.17, -1.14], ["Zn", 1.14, -1.14, 1.16], ["Zn", -1.17, -1.14, -1.14], ["Zn", -1.16, 1.15, 1.15], ["Te", 2.95, 2.96, -0.04], ["Te", 2.95, -2.96, 0.03], ["Te", 2.96, 0.03, -2.95], ["Te", 2.95, -0.04, 2.96], ["Te", 0.04, 2.96, -2.95], ["Te", -0.03, -2.96, -2.96], ["Te", -0.06, 2.96, 2.96], ["Te", -2.97, -0.03, -2.96], ["Te", -2.97, 2.96, 0.05], ["Te", 0.02, -2.97, 2.97], ["Te", -2.98, -2.97, -0.02], ["Te", -2.98, 0.03, 2.97]]}}}, "notes": {"on all the methods": ["Charges from +1 to −3 were calculated, in a supercell of 54 atoms whose images lie 12.9 Å apart. There, at one mean-value k-point, away from Γ, VASP relaxed 34 defect structures with PBEsol, and then, with r²SCAN+rVV10, the best at each charge that the defect held. A relaxation stops, often at its first step in the second functional, once it is predicted to gain under 4 meV more in the first or 8 meV in the second (16 after its first step), and that gain is counted. One that runs out of steps may have up to 50 meV left. The size correction (after Kumagai and Oba) uses a static permittivity of 10.3. Of the structures in PBEsol, 16 began from random distortions, at charges of −1 and −2. Where PBEsol left other forms near the best there, the lowest few were relaxed in r²SCAN+rVV10 too. That stage found no clearly lower state that is counted.", "At a charge of −1, it has 4 Zn at 1.99 Å, where Te had 4 Zn at 2.63 Å.", "Only the nearest neighbours are listed, so longer bonds may be left out.", "Every value leaves out spin–orbit coupling, which in r²SCAN+rVV10 narrows the host's gap by 0.27 eV (15%).", "The host was relaxed with its symmetry kept. On a coarser k-mesh that both codes took, VASP's gap with the supercell's PAW files differs from our DFT code's in HSE06 by −0.140 eV (−6.0%), and in DD-RSH-CAM by −0.109 eV (−3.9%). The conduction-band bottom is set by our DFT code's gap, so depths below it from VASP's cells would change by as much against VASP's own.", "DD-RSH-CAM's share of exact exchange comes from the electronic permittivity in r²SCAN, and wasn't made self-consistent. Fitted to the screening in the random-phase approximation on r²SCAN's bands, its inverse range is 1.19 Å⁻¹.", "The search can still miss a lower structure. In 91 settled defects of a random sample, twelve further random starting structures at each charge that they held lowered the least energy at some Fermi level by over 0.1 eV in 11, in r²SCAN's first supercell. The median of those falls was 0.4 eV (17% of the gap), and the largest 1.9 eV. Counting unstable charges too, 27 of 424 states fell by over 0.1 eV. This record's values include no such further random structures.", "To scale any error here, 0.1 eV is 4.3% of this crystal's gap in HSE06. The tests and other runs of ours that the methods' notes cite mostly used earlier builds of the programs."], "on r²SCAN+rVV10": ["Aligned by the mean electrostatic potential, HSE06's valence-band top lies 0.28 eV below r²SCAN+rVV10's, and its conduction-band bottom 0.20 eV above r²SCAN+rVV10's, whose gap is 1.84 eV with the supercell's settings. Unless it is said below, a deep level stays put while those edges move, so its depth changes by that edge's shift.", "With r²SCAN+rVV10, VASP also relaxed the states that are stable or nearly so in a larger supercell, of 128 atoms whose images lie 17.2 Å apart, and corrected them likewise. That changed their energies by −0.18 eV at −1 and −0.08 eV at −2. The results include those changes, while the structures are the first cell's. Any other charge takes the change of the nearest one that was repeated. Counting from the valence-band top, the first cell alone gave (0/−1) shallow, about 0.075 eV from the valence-band top by a hydrogen-like model. A still larger cell might move the formation energy by up to as much again, either way.", "The level (0/−1) is shallow: no deeper state of its hole was found by a search that began in PBEsol, and a hydrogen-like model with a calculated band mass of 0.59 free-electron masses binds it by roughly 0.075 eV.", "These numbers aren't settled, and are only for information. With the Fermi level at the valence-band top, the formation energy came out at 8.69 eV at a charge of −3.", "With the Fermi level at the valence-band top, the formation energy is 3.97 eV at a charge of +1. By these runs that charge is never stable, and in a larger cell the defect may not keep it.", "N₂ is taken as no richer than at 1000 K and 1 bar, and all else is at 0 K.", "The chemical potentials rest on energies at 0 K in r²SCAN+rVV10, by our DFT code, of the elements, the host and any competing phases, each relaxed within its symmetry and searched for lower magnetic states in small cells. Those phases were picked from lists of known and predicted crystals by earlier calculations and learned potentials' estimates, so one may have been missed. Unmeasured cells that seem to be only the host with a little of the guest weren't counted."], "on HSE06": ["Our DFT code then relaxed the perfect cell and five of the defect's structures in HSE06, on the same lattice but without dispersion forces. The perfect cell's atoms hardly moved. The valence-band top is the perfect cell's highest level, moved by HSE06's step from its k-point to the true top, and the gap of 2.3 eV is HSE06's by our DFT code.", "At each structure's end our DFT code searched for a lower electronic state, with the net spin free. The atoms were held in that search, so it can miss a state that is lower only once they have moved. For the states that count it found none more than 0.03 eV lower.", "With r²SCAN+rVV10, VASP also relaxed the states that are stable or nearly so in a larger supercell, of 128 atoms whose images lie 17.2 Å apart, and corrected them likewise. That changed their energies by −0.18 eV at −1 and −0.08 eV at −2. HSE06 wasn't run in that cell, and its energies at those charges are given the same changes. Any other charge takes the change of the nearest one that was repeated.", "As the Fermi level rises through the gap, the defect's charge goes from 0 to −1. (0/−1) is shallow: no deeper state of its hole was found, and a hydrogen-like model with a calculated band mass of 0.59 free-electron masses binds it by roughly 0.075 eV. No positive state was found to be stable in the gap.", "Counting from the valence-band top, the study from r²SCAN+rVV10's energies, in the same gap, has (0/−1) shallow, about 0.075 eV from the valence-band top by a hydrogen-like model.", "In HSE06 some of the charge is in a band at a charge of 0, so that state is left out.", "The defect's own relaxation in HSE06 gained 0.01 eV at +1, 0.00 eV at −1, 0.00 eV at −2 and 0.01 eV at −3.", "These further numbers aren't settled. A state at a charge of 0 isn't counted, since some of the charge is in a band. If it is counted, then by HSE06's own states, at +1, 0, −1, −2 and −3, (0/−1) lies 0.13 eV above the valence-band top. The energy of so spread a hole depends on the cell. At its one k-point, the perfect crystal's highest filled level lies 0.12 eV below the valence-band top, and the hole gains up to 0.09 eV by exchange with itself.", "A shallow level's depth isn't the hybrid's own, since the model takes the mass and permittivity that the study in r²SCAN used."], "on DD-RSH-CAM": ["Our DFT code then relaxed the perfect cell and five of the defect's structures in DD-RSH-CAM, on the same lattice but without dispersion forces. The perfect cell's atoms hardly moved. The valence-band top is the perfect cell's highest level, moved by DD-RSH-CAM's step from its k-point to the true top, and the gap of 2.8 eV is DD-RSH-CAM's by our DFT code. DD-RSH-CAM's share of exact exchange falls from 100% at short range to 13% at long range, which is the inverse of the crystal's electronic permittivity, and is half way between at 0.4 Å.", "At each structure's end our DFT code searched for a lower electronic state, with the net spin free. The atoms were held in that search, so it can miss a state that is lower only once they have moved. For the states that count it found none more than 0.03 eV lower.", "With r²SCAN+rVV10, VASP also relaxed the states that are stable or nearly so in a larger supercell, of 128 atoms whose images lie 17.2 Å apart, and corrected them likewise. That changed their energies by −0.18 eV at −1 and −0.08 eV at −2. DD-RSH-CAM wasn't run in that cell, and its energies at those charges are given the same changes. Any other charge takes the change of the nearest one that was repeated.", "As the Fermi level rises through the gap, the defect's charge goes from 0 to −1. (0/−1) is shallow: no deeper state of its hole was found, and a hydrogen-like model with a calculated band mass of 0.59 free-electron masses binds it by roughly 0.075 eV. No positive state was found to be stable in the gap (though the crossing (+1/−1) lies only 0.41 eV inside the valence band).", "Counting from the valence-band top, the study from r²SCAN+rVV10's energies, in HSE06's gap of 2.3 eV, has (0/−1) shallow, about 0.075 eV from the valence-band top by a hydrogen-like model.", "In DD-RSH-CAM some of the charge is in a band at a charge of 0, so that state is left out.", "The defect's own relaxation in DD-RSH-CAM gained 0.05 eV at +1, 0.01 eV at −1, 0.01 eV at −2 and 0.01 eV at −3.", "These further numbers aren't settled. A state at a charge of 0 isn't counted, since some of the charge is in a band. If it is counted, then by DD-RSH-CAM's own states, at +1, 0, −1, −2 and −3, (0/−1) lies 0.26 eV above the valence-band top. The energy of so spread a hole depends on the cell. At its one k-point, the perfect crystal's highest filled level lies 0.11 eV below the valence-band top, and the hole gains up to 0.20 eV by exchange with itself.", "A shallow level's depth isn't the hybrid's own, since the model takes the mass and permittivity that the study in r²SCAN used."]}, "run_times": ["HSE06 single point, with a search for lower states, in our DFT code (54 atoms): 389 s on 8 vCPUs (AMD EPYC).", "HSE06 relaxation, with a search for lower states, in our DFT code, 6 runs (54 atoms): 427 to 1,956 s each on 8 vCPUs (AMD EPYC, Intel Xeon).", "HSE06 band edges of the host in our DFT code (2 atoms): 31 s on 16 vCPUs (Intel Xeon).", "DD-RSH-CAM single point, with a search for lower states, in our DFT code (54 atoms): 581 s on 8 vCPUs (AMD EPYC).", "DD-RSH-CAM relaxation, with a search for lower states, in our DFT code, 6 runs (54 atoms): 713 to 2,429 s each on 8 vCPUs (AMD EPYC, Intel Xeon).", "DD-RSH-CAM band edges of the host in our DFT code (2 atoms): 32 s on 16 vCPUs (Intel Xeon).", "HSE06 single point of a reference in our DFT code, 2 runs (2 to 3 atoms): 8 to 46 s each on 8 vCPUs (AMD EPYC).", "r²SCAN+rVV10 single point, with a search for lower states, in our DFT code, 2 runs (54 atoms): 87 to 153 s each on 8 vCPUs (AMD EPYC, Intel Xeon).", "r²SCAN+rVV10 single point of a reference in our DFT code, 2 runs (2 to 3 atoms): 3 to 7 s each on 8 vCPUs (AMD EPYC)."]}